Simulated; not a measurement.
{"material": "amorphous Hf₀.₇Al₀.₃O₁.₈₅ on monolayer WSe₂", "family": "amorphous insulators on monolayer channels", "design": {"channel": "WSe2", "host": "Hf", "guest": "Al", "share": 0.3, "nitrogen": 0}, "what": "one periodic stack of amorphous Hf₀.₇Al₀.₃O₁.₈₅ and monolayer WSe₂, with two interfaces", "formula": "Al14Hf32W12H8O89Se24", "method": "A stack is periodic, with one perfect trigonal prismatic sheet of 12 formula units between the two faces of a film of the insulator. The film was melted and quenched alone by the learned potential PET-MAD, with every mass set to 25 u, and four hydrogens on each face, which extra anions balance (two H₂O in an oxide). Restraints kept it within 21 Å, the anions apart, and each hydrogen on an anion near its face. That potential, with D3's dispersion, laid the sheet on the film and set the stack's height. Then r²SCAN+rVV10 relaxed its atoms for up to about eight steps at Γ, and r²SCAN at one other k-point lined up the sheet and the film's middle by the potentials at their atoms. The insulator's edges are medians over 6 cells of the glass alone, which PET-MAD quenched and r²SCAN relaxed. They are from PBE0 with 1/ε∞ of exact exchange, in one snapshot of PET-MAD's zero-point and 300 K vibrations. The sheet is cut from the 2H crystal, as r²SCAN+rVV10 relaxes that. Its edges are the free sheet's in HSE06, each moved as spin–orbit coupling moves r²SCAN's. The code is our DFT code, but for the crystal, the spin–orbit shifts and the glass's ε∞, which are VASP's.", "check_against_measurements": {"summary": "This method failed its check, against 20 barriers for holes by photoemission on MoS₂ and WS₂ of one or more layers. A change of insulator was 1.31 eV off (root mean square), where 0.5 was allowed and predicting no change gives 1.28. The values were 1.0 eV off, and the worst, one each of TiO₂ and ZnO, 2.5 eV. Three changes of channel on silica were 0.95 eV off, against 0.57. Six conduction edges by internal photoemission were from 0.4 eV too low to 1.4 eV too high. These figures are from before hydrogen was tethered to the anions in the melt. The channel's gap, which the barrier for electrons subtracts, is unchecked, as are the density, the permittivity and the bonds.", "properties": {}}, "caveats": ["The barriers rest on the dipoles of the film's faces, which the potential and the assumed amount of hydrogen set, and the standard errors leave that out. The potential feels no long-range field, and nothing keeps a film unpolarised. So a stack's barriers are for the film's middle, between faces whose own can differ by 2 eV. An insulator that is grown on a sheet may meet it quite differently, and its screening of the sheet's gap isn't included.", "A stack has a gap if r²SCAN gives it over 0.3 eV at its one k-point. The others are averaged in, and the mean is unsound if they are the majority.", "By our own rule, a cell is partly crystallised if its cations' strongest Bragg peak is over half a perfect crystal's. Glassy ones have 0.15 to 0.4 of it, and some lie between.", "The hybrid's gaps of these glasses can miss those of real films by about 2 eV either way. Silica's is 9.9 eV against a measured 8.9 (Afanas'ev and Stesmans, 2000).", "The quick quench leaves defects in some films, such as molecules of water, or silicon with under four anions."], "this_stack": {"electron_barrier_ev": 1.844, "hole_barrier_ev": 2.769, "r2scan_gap_at_one_k_point_ev": 2.289}, "mean_of_all_stacks": {"electron_barrier_ev": 1.638, "hole_barrier_ev": 2.976, "percent_with_a_gap": 100.0}, "partly_crystallised": false, "strongest_bragg_peak_of_the_cations": 0.217, "closest_pair_across_without_hydrogen": {"atoms": "Se–O", "angstrom": 2.84}, "hydrogens_on_no_anion": 0, "oxygens_with_two_or_more_hydrogens": 1, "quench_ps": 14.1, "structure_from_learned_potential": {"lattice_angstrom": [[11.424, 0.0, 0.0], [-5.712, 9.894, 0.0], [0.0, 0.0, 24.58]], "sites_fractional": [["W", 0.1623, 0.6584, 0.062], ["Se", 0.8292, 0.3243, 0.9929], ["Se", 0.826, 0.3241, 0.1255], ["W", 0.3302, 0.9913, 0.0624], ["Se", 0.9974, 0.6598, 0.9936], ["Se", 0.9944, 0.6566, 0.1296], ["W", 0.1637, 0.1582, 0.0625], ["Se", 0.8287, 0.823, 0.9953], ["Se", 0.8286, 0.8244, 0.1297], ["W", 0.33, 0.4915, 0.0623], ["Se", 0.9969, 0.1566, 0.9946], ["Se", 0.9951, 0.1581, 0.1293], ["W", 0.4955, 0.8245, 0.0616], ["Se", 0.1635, 0.4915, 0.9952], ["Se", 0.1612, 0.4903, 0.1293], ["W", 0.4958, 0.3247, 0.0614], ["Se", 0.1642, 0.9914, 0.9956], ["Se", 0.1629, 0.9911, 0.1301], ["W", 0.6611, 0.6573, 0.0621], ["Se", 0.3284, 0.3245, 0.9942], ["Se", 0.3304, 0.3252, 0.1299], ["W", 0.828, 0.9906, 0.0619], ["Se", 0.4954, 0.6577, 0.994], ["Se", 0.4958, 0.6586, 0.1299], ["W", 0.6599, 0.1557, 0.0601], ["Se", 0.3289, 0.8246, 0.9941], ["Se", 0.3292, 0.824, 0.1298], ["W", 0.829, 0.4932, 0.0604], ["Se", 0.4939, 0.1572, 0.9932], ["Se", 0.4971, 0.1588, 0.1292], ["W", 0.9963, 0.8242, 0.0624], ["Se", 0.6615, 0.4921, 0.9934], ["Se", 0.6629, 0.4912, 0.129], ["W", 0.9957, 0.3238, 0.061], ["Se", 0.6622, 0.9896, 0.9932], ["Se", 0.6619, 0.992, 0.1289], ["O", 0.3846, 0.7169, 0.6387], ["Al", 0.4084, 0.4044, 0.8165], ["Hf", 0.911, 0.6895, 0.3208], ["O", 0.9601, 0.2891, 0.4356], ["O", 0.4661, 0.4994, 0.5104], ["Hf", 0.7697, 0.9455, 0.4309], ["Al", 0.3448, 0.3798, 0.4609], ["O", 0.0191, 0.7814, 0.8124], ["Al", 0.3701, 0.3803, 0.3473], ["Hf", 0.5275, 0.7591, 0.8213], ["O", 0.6474, 0.5515, 0.5771], ["O", 0.813, 0.8248, 0.4851], ["Hf", 0.5797, 0.668, 0.3547], ["O", 0.467, 0.0105, 0.3788], ["O", 0.4144, 0.555, 0.8355], ["O", 0.9207, 0.8406, 0.2783], ["O", 0.9819, 0.139, 0.6859], ["O", 0.4547, 0.0961, 0.6299], ["O", 0.8552, 0.8212, 0.695], ["O", 0.9625, 0.6821, 0.5077], ["O", 0.9328, 0.9773, 0.7845], ["O", 0.3716, 0.6527, 0.5352], ["O", 0.2022, 0.8704, 0.7099], ["O", 0.4643, 0.2888, 0.3521], ["O", 0.6549, 0.2211, 0.8151], ["Al", 0.859, 0.9458, 0.2991], ["O", 0.5778, 0.7685, 0.4288], ["O", 0.3025, 0.7624, 0.4385], ["O", 0.2416, 0.2565, 0.4046], ["O", 0.3536, 0.44, 0.6182], ["O", 0.6684, 0.1081, 0.5859], ["Hf", 0.5741, 0.9624, 0.3248], ["O", 0.1679, 0.8192, 0.5818], ["Hf", 0.2148, 0.4954, 0.7943], ["O", 0.9759, 0.749, 0.3952], ["Al", 0.3293, 0.923, 0.4264], ["Al", 0.8374, 0.1732, 0.2859], ["Hf", 0.1431, 0.2317, 0.7375], ["O", 0.9187, 0.6476, 0.7141], ["O", 0.2645, 0.4389, 0.7203], ["O", 0.0307, 0.3182, 0.7738], ["O", 0.1335, 0.9721, 0.5172], ["O", 0.6635, 0.1548, 0.2849], ["Hf", 0.7606, 0.6319, 0.6494], ["O", 0.6887, 0.3145, 0.3711], ["Hf", 0.7986, 0.9532, 0.7227], ["Hf", 0.0684, 0.2584, 0.3694], ["O", 0.8759, 0.2947, 0.537], ["O", 0.0313, 0.6197, 0.298], ["O", 0.1364, 0.6034, 0.6496], ["O", 0.6324, 0.8111, 0.7558], ["O", 0.7304, 0.0031, 0.6583], ["Hf", 0.2444, 0.2462, 0.5924], ["O", 0.9271, 0.4483, 0.8581], ["O", 0.7425, 0.535, 0.8089], ["Al", 0.9157, 0.448, 0.2919], ["O", 0.6697, 0.337, 0.559], ["Hf", 0.2776, 0.7363, 0.7069], ["O", 0.7363, 0.0738, 0.3784], ["O", 0.405, 0.0462, 0.4814], ["Hf", 0.1485, 0.0759, 0.449], ["O", 0.9122, 0.3191, 0.3384], ["Hf", 0.8308, 0.6741, 0.449], ["O", 0.5722, 0.601, 0.6664], ["O", 0.0879, 0.2991, 0.5888], ["Al", 0.7988, 0.2529, 0.4006], ["O", 0.0104, 0.9597, 0.8975], ["O", 0.6333, 0.8113, 0.5824], ["O", 0.4686, 0.9221, 0.7019], ["Al", 0.7158, 0.1515, 0.5168], ["O", 0.1722, 0.5412, 0.8691], ["O", 0.9823, 0.0615, 0.4173], ["O", 0.2323, 0.3099, 0.8118], ["O", 0.7658, 0.8471, 0.3566], ["O", 0.7393, 0.9904, 0.2717], ["Hf", 0.8928, 0.1692, 0.6179], ["O", 0.4864, 0.4237, 0.7524], ["Al", 0.5625, 0.4045, 0.5253], ["O", 0.4055, 0.8926, 0.5661], ["Hf", 0.6429, 0.2611, 0.6309], ["O", 0.878, 0.1544, 0.8712], ["Hf", 0.3291, 0.0222, 0.5589], ["O", 0.9151, 0.3276, 0.2422], ["Hf", 0.544, 0.9139, 0.6231], ["O", 0.2322, 0.9961, 0.4053], ["O", 0.885, 0.554, 0.6131], ["O", 0.3517, 0.6861, 0.7684], ["O", 0.4889, 0.1643, 0.7347], ["O", 0.2091, 0.0582, 0.6177], ["O", 0.9036, 0.0463, 0.5658], ["O", 0.4301, 0.5146, 0.4018], ["O", 0.4651, 0.3133, 0.462], ["O", 0.8365, 0.3061, 0.6524], ["O", 0.8808, 0.7942, 0.5895], ["O", 0.754, 0.0891, 0.7655], ["O", 0.3929, 0.9063, 0.2705], ["O", 0.4886, 0.9117, 0.8285], ["O", 0.525, 0.5023, 0.3075], ["O", 0.4969, 0.7662, 0.321], ["Al", 0.6336, 0.4287, 0.3351], ["O", 0.8369, 0.4007, 0.7545], ["Hf", 0.3124, 0.0781, 0.69], ["O", 0.4915, 0.3221, 0.8415], ["O", 0.1995, 0.2479, 0.5065], ["Hf", 0.6291, 0.3645, 0.7684], ["O", 0.7222, 0.591, 0.3746], ["Hf", 0.2398, 0.6897, 0.578], ["Hf", 0.9508, 0.4987, 0.6844], ["Hf", 0.3829, 0.6523, 0.4551], ["O", 0.166, 0.0615, 0.7433], ["O", 0.0985, 0.583, 0.7535], ["O", 0.9662, 0.1272, 0.3087], ["Al", 0.0269, 0.8199, 0.5541], ["Hf", 0.5138, 0.2006, 0.4173], ["Hf", 0.0216, 0.8611, 0.7424], ["Al", 0.8002, 0.8757, 0.5554], ["Hf", 0.0705, 0.3511, 0.5096], ["Al", 0.4151, 0.4499, 0.6902], ["O", 0.0827, 0.5303, 0.534], ["O", 0.7331, 0.4903, 0.483], ["O", 0.6833, 0.2172, 0.4581], ["Hf", 0.8724, 0.485, 0.5381], ["Hf", 0.5601, 0.043, 0.7711], ["O", 0.2285, 0.4578, 0.4578], ["O", 0.6882, 0.8331, 0.8708], ["O", 0.2209, 0.3747, 0.3239], ["Hf", 0.8718, 0.982, 0.8603], ["Hf", 0.4996, 0.6042, 0.5828], ["O", 0.7778, 0.4839, 0.2908], ["O", 0.4112, 0.2524, 0.5624], ["O", 0.304, 0.2576, 0.6813], ["Hf", 0.9287, 0.5825, 0.8013], ["O", 0.6709, 0.4172, 0.6809], ["O", 0.716, 0.0099, 0.4924], ["Hf", 0.8552, 0.2625, 0.8137], ["H", 0.8894, 0.3261, 0.2043], ["H", 0.6573, 0.2203, 0.3087], ["H", 0.3225, 0.8127, 0.2747], ["H", 0.3505, 0.961, 0.2734], ["H", 0.0374, 0.9016, 0.8794], ["H", 0.2168, 0.5426, 0.9025], ["H", 0.5164, 0.306, 0.8767], ["H", 0.0221, 0.4817, 0.873]]}, "structure_after_r2scan": {"lattice_angstrom": [[11.424, 0.0, 0.0], [-5.712, 9.894, 0.0], [0.0, 0.0, 24.58]], "sites_fractional": [["W", 0.1185, 0.5805, 0.0618], ["Se", 0.7843, 0.2472, 0.9931], ["Se", 0.7835, 0.2472, 0.1274], ["W", 0.2859, 0.9145, 0.063], ["Se", 0.953, 0.5829, 0.9936], ["Se", 0.9514, 0.58, 0.1298], ["W", 0.1188, 0.0801, 0.0619], ["Se", 0.7869, 0.7484, 0.9937], ["Se", 0.7845, 0.7474, 0.1301], ["W", 0.2857, 0.4144, 0.0614], ["Se", 0.9513, 0.0802, 0.9944], ["Se", 0.9515, 0.0811, 0.1297], ["W", 0.4525, 0.7475, 0.062], ["Se", 0.1183, 0.4138, 0.9936], ["Se", 0.1194, 0.414, 0.1294], ["W", 0.452, 0.2478, 0.0614], ["Se", 0.1208, 0.9134, 0.9951], ["Se", 0.1188, 0.9147, 0.1308], ["W", 0.6189, 0.5816, 0.0614], ["Se", 0.2846, 0.2468, 0.9933], ["Se", 0.2858, 0.2481, 0.1295], ["W", 0.7841, 0.9135, 0.062], ["Se", 0.4523, 0.5816, 0.9933], ["Se", 0.4523, 0.5806, 0.1297], ["W", 0.617, 0.0795, 0.0613], ["Se", 0.2858, 0.7485, 0.9944], ["Se", 0.2853, 0.7463, 0.1302], ["W", 0.7851, 0.4155, 0.0608], ["Se", 0.4506, 0.0798, 0.9937], ["Se", 0.4529, 0.0825, 0.13], ["W", 0.9525, 0.7481, 0.0625], ["Se", 0.6182, 0.4147, 0.993], ["Se", 0.6188, 0.4149, 0.1292], ["W", 0.9519, 0.2478, 0.0612], ["Se", 0.618, 0.9139, 0.9936], ["Se", 0.618, 0.9142, 0.1301], ["O", 0.3975, 0.734, 0.6391], ["Al", 0.4208, 0.4225, 0.8164], ["Hf", 0.9204, 0.7103, 0.3217], ["O", 0.9688, 0.3113, 0.435], ["O", 0.4759, 0.5178, 0.5108], ["Hf", 0.7789, 0.9664, 0.4309], ["Al", 0.3544, 0.3997, 0.4611], ["O", 0.0347, 0.8011, 0.812], ["Al", 0.3778, 0.4009, 0.3474], ["Hf", 0.5412, 0.7788, 0.8207], ["O", 0.6578, 0.5704, 0.5773], ["O", 0.8243, 0.8462, 0.4852], ["Hf", 0.5897, 0.6892, 0.3553], ["O", 0.4785, 0.0262, 0.3792], ["O", 0.4276, 0.5742, 0.8342], ["O", 0.9301, 0.8604, 0.2786], ["O", 0.9945, 0.1589, 0.686], ["O", 0.4644, 0.1157, 0.6297], ["O", 0.8678, 0.8409, 0.6948], ["O", 0.9721, 0.7011, 0.5077], ["O", 0.9435, 0.9945, 0.7854], ["O", 0.3834, 0.673, 0.5355], ["O", 0.2155, 0.8904, 0.7099], ["O", 0.4719, 0.3095, 0.3518], ["O", 0.6677, 0.2402, 0.8154], ["Al", 0.8686, 0.9664, 0.2986], ["O", 0.5887, 0.7868, 0.4297], ["O", 0.3111, 0.7813, 0.4405], ["O", 0.2503, 0.2786, 0.4047], ["O", 0.3636, 0.4583, 0.6187], ["O", 0.6785, 0.1268, 0.5866], ["Hf", 0.5826, 0.9813, 0.3235], ["O", 0.1782, 0.8371, 0.5812], ["Hf", 0.2265, 0.5148, 0.7955], ["O", 0.9869, 0.7742, 0.396], ["Al", 0.3431, 0.9435, 0.4278], ["Al", 0.8455, 0.1933, 0.2855], ["Hf", 0.1558, 0.2521, 0.7378], ["O", 0.932, 0.6673, 0.7146], ["O", 0.2788, 0.4609, 0.7213], ["O", 0.0434, 0.3377, 0.7738], ["O", 0.1447, 0.9912, 0.5166], ["O", 0.671, 0.1735, 0.2839], ["Hf", 0.7727, 0.6516, 0.6496], ["O", 0.6945, 0.3332, 0.3711], ["Hf", 0.8116, 0.9723, 0.7231], ["Hf", 0.0758, 0.2784, 0.3694], ["O", 0.884, 0.3138, 0.5368], ["O", 0.0396, 0.6385, 0.3001], ["O", 0.1484, 0.6239, 0.6502], ["O", 0.6419, 0.8313, 0.7541], ["O", 0.7432, 0.0201, 0.6579], ["Hf", 0.2542, 0.2644, 0.5931], ["O", 0.9409, 0.465, 0.8582], ["O", 0.7577, 0.5552, 0.8092], ["Al", 0.923, 0.4679, 0.2915], ["O", 0.6786, 0.3548, 0.5602], ["Hf", 0.2908, 0.7557, 0.7074], ["O", 0.7457, 0.094, 0.3778], ["O", 0.4213, 0.0634, 0.4835], ["Hf", 0.1598, 0.0997, 0.4498], ["O", 0.9181, 0.338, 0.3378], ["Hf", 0.8411, 0.6947, 0.4499], ["O", 0.5838, 0.6197, 0.6668], ["O", 0.0983, 0.319, 0.5889], ["Al", 0.8048, 0.2714, 0.4006], ["O", 0.0231, 0.9672, 0.8974], ["O", 0.645, 0.8294, 0.5821], ["O", 0.4805, 0.9413, 0.7019], ["Al", 0.722, 0.1712, 0.517], ["O", 0.1864, 0.558, 0.8714], ["O", 0.9925, 0.0819, 0.4172], ["O", 0.2446, 0.3283, 0.8119], ["O", 0.7747, 0.8685, 0.356], ["O", 0.749, 0.0108, 0.271], ["Hf", 0.9036, 0.1874, 0.6184], ["O", 0.4994, 0.4423, 0.7522], ["Al", 0.5723, 0.4227, 0.5255], ["O", 0.4157, 0.91, 0.5681], ["Hf", 0.6533, 0.279, 0.6324], ["O", 0.8914, 0.1699, 0.8698], ["Hf", 0.3408, 0.0403, 0.5594], ["O", 0.9189, 0.3477, 0.2412], ["Hf", 0.5559, 0.931, 0.6238], ["O", 0.2628, 0.036, 0.4072], ["O", 0.8967, 0.5737, 0.6129], ["O", 0.3616, 0.7079, 0.7705], ["O", 0.5064, 0.1867, 0.7322], ["O", 0.2192, 0.0765, 0.6184], ["O", 0.9147, 0.0663, 0.5652], ["O", 0.4388, 0.5344, 0.4023], ["O", 0.4726, 0.3306, 0.4622], ["O", 0.8489, 0.3254, 0.6523], ["O", 0.8925, 0.8138, 0.5892], ["O", 0.7663, 0.1113, 0.7631], ["O", 0.4078, 0.9252, 0.2663], ["O", 0.5056, 0.933, 0.8286], ["O", 0.5345, 0.5241, 0.3084], ["O", 0.5059, 0.7852, 0.3212], ["Al", 0.6418, 0.4488, 0.3354], ["O", 0.8496, 0.42, 0.7548], ["Hf", 0.3245, 0.0981, 0.6902], ["O", 0.5051, 0.3409, 0.8408], ["O", 0.2087, 0.2659, 0.5066], ["Hf", 0.6433, 0.3847, 0.7689], ["O", 0.7331, 0.6116, 0.375], ["Hf", 0.2501, 0.7076, 0.5785], ["Hf", 0.9624, 0.518, 0.6848], ["Hf", 0.3927, 0.6715, 0.4556], ["O", 0.1772, 0.081, 0.7432], ["O", 0.1102, 0.6015, 0.7537], ["O", 0.9751, 0.1476, 0.3084], ["Al", 0.0385, 0.8395, 0.5538], ["Hf", 0.5176, 0.2168, 0.4162], ["Hf", 0.0346, 0.88, 0.7424], ["Al", 0.8118, 0.8951, 0.5555], ["Hf", 0.0784, 0.3701, 0.51], ["Al", 0.4272, 0.4699, 0.6904], ["O", 0.0921, 0.5494, 0.5345], ["O", 0.742, 0.5093, 0.4831], ["O", 0.6898, 0.2366, 0.458], ["Hf", 0.8808, 0.5033, 0.5383], ["Hf", 0.5736, 0.0635, 0.7711], ["O", 0.2382, 0.4777, 0.4593], ["O", 0.7029, 0.8494, 0.8691], ["O", 0.2284, 0.395, 0.3239], ["Hf", 0.8872, 0.9975, 0.862], ["Hf", 0.5098, 0.6227, 0.5833], ["O", 0.786, 0.5045, 0.2912], ["O", 0.4195, 0.2705, 0.5623], ["O", 0.3167, 0.2775, 0.6815], ["Hf", 0.9437, 0.6021, 0.802], ["O", 0.6873, 0.4395, 0.681], ["O", 0.726, 0.0322, 0.4917], ["Hf", 0.8676, 0.279, 0.8138], ["H", 0.886, 0.3401, 0.2043], ["H", 0.6625, 0.239, 0.3068], ["H", 0.3353, 0.8321, 0.269], ["H", 0.3675, 0.9812, 0.2609], ["H", 0.0497, 0.9102, 0.8779], ["H", 0.2411, 0.5742, 0.9032], ["H", 0.5264, 0.3189, 0.8756], ["H", 0.0326, 0.4973, 0.8751]]}, "definitions": "The barrier for holes is the channel's valence edge less the insulator's, and that for electrons is the insulator's conduction edge less the channel's. By our own rule, the glass's valence edge passes over one filled level for every 20 anions, which in oxides usually puts it 0.2 to 0.7 eV under the highest, and with nitrogen can put it further. Its conduction edge passes over up to as many empty levels that are spread over fewer than ten atoms.", "run_times": ["r²SCAN and HSE06 on the channel in our DFT code, 2 runs (3 to 12 atoms): 24 to 45 s each on 16 vCPUs (AMD EPYC, Intel Xeon).", "melt, quench and vibrations of the glass with PET-MAD, 6 runs (114 atoms): 2,317 to 2,909 s each on 4 vCPUs (AMD EPYC).", "r²SCAN relaxation of the glass in our DFT code, 6 runs (114 atoms): 196 to 564 s each on 16 vCPUs (AMD EPYC, Intel Xeon).", "levels of the glass in our DFT code, once with HSE06 and twice with dielectric-dependent PBE0, 6 runs (114 atoms): 466 to 752 s each on 16 vCPUs (AMD EPYC).", "melt and quench of the film with PET-MAD, 16 runs (143 atoms): 2,256 to 2,747 s each on 4 vCPUs (AMD EPYC).", "relaxation of the sheet on the film with PET-MAD and D3, 16 runs (179 atoms): 626 to 831 s each on 4 vCPUs (AMD EPYC).", "r²SCAN+rVV10 relaxation of the stack in our DFT code, 16 runs (179 atoms): 113 to 204 s each on 16 vCPUs (AMD EPYC, Intel Xeon)."]}